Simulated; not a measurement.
{"formula": "Rb2SrU2O7", "space_group": "I4/mmm", "property": "refractive index and optical absorption", "method": {"name": "r²SCAN+U by independent particles, moved to HSE06's gap, without excitons, local fields, phonons or spin–orbit coupling", "program": "dft", "known_error": "We have no test on magnets, and in our tests on 54 other crystals with direct gaps over 1.2 eV, it missed the refractive index measured below the gap by 3% on average."}, "notes": ["In a magnet one shift for all transitions is crude, and those within an ion's own shell, which colour many such crystals, are missing. With uranium, spin–orbit coupling could lower the edge by anything from almost nothing to about 1.2 eV, and no value from this spectrum is corrected for that. If p, d or f levels of uranium form a band edge, spin–orbit coupling mixes them, which can brighten a weak or forbidden transition, though not one that parity forbids, and can shrink the spread between polarisations. r²SCAN+U misplaces the f levels of uranium, so the transitions from or to them are unreliable.", "Spin–orbit coupling, which is left out, splits a partly filled f shell, and may change the gap and this spectrum markedly.", "The onsets share the error of HSE06's gap. We have no test on such magnets, and in our tests on four magnetic dioxides of actinides HSE06 missed the measured gap by 0.3 eV on average.", "The remaining notes are on the crystal's structure and ground state.", "The ground state's moments on uranium are the spins alone, without the orbital moments that spin–orbit coupling brings. The real moments on uranium, and their order, may be quite different, or they may vanish.", "In our tests on UO₂, CeO₂ and CeF₃, the gap in r²SCAN+U was about 1 to 3 eV too narrow (against the measured gaps in Chen and Kaltsoyannis, J. Phys. Chem. C 126, 11426, 2022; Lukens et al., Chemical Science, 2023; and Itoh et al., Journal of Luminescence, 2009).", "With spin–orbit coupling a gap in r²SCAN+U is usually too narrow, so it needn't be nearer the real one than the gap without.", "r²SCAN+U can choose the wrong magnetic order, or give one to a crystal that really has none."], "values": {"refractive_index_at_long_wavelengths": 1.9, "electronic_permittivity": 3.59, "refractive_index_at_589_nm": 1.93, "refractive_index_at_589_nm_by_polarisation": {"across c": 1.91, "along c": 1.98}, "birefringence_at_long_wavelengths": 0.068, "birefringence_at_589_nm": 0.07, "abbe_number": 33, "onset_of_direct_absorption_at_1_per_μm_eV": 5.17, "onset_above_band_gap_eV": 1.4, "onset_of_direct_absorption_at_10_per_μm_eV": 5.51, "direct_absorption_at_589_nm_per_μm": 0, "efficiency_of_an_ideal_solar_cell_0.5_μm_thick_by_direct_absorption_percent": 0.1}, "structure": {"cell": {"a": 4.352, "c": 22.707}, "sites": [["Rb", "4e", 0, 0, 0.1928], ["Sr", "2a", 0, 0, 0], ["U", "4e", 0, 0, 0.4055], ["O", "2b", 0, 0, 0.5], ["O", "4e", 0, 0, 0.3177], ["O", "8g", 0, 0.5, 0.0823]], "relaxed_in": "r²SCAN+U (U = 1 eV on uranium)", "starting_structure": "a calculated one from the Alexandria database"}, "ground_state": {"method": "r²SCAN+U", "program": "dft", "energy_above_hull_meV_per_atom": 15, "magnetic_order": "antiferromagnetic"}, "notes_on_the_results": {"notes": ["Every transition is moved up by 1.32 eV, which makes the least direct gap 3.79 eV, as in HSE06. The band gap in HSE06 is 3.77 eV, and without phonons nothing is absorbed between the two.", "The transition across r²SCAN+U's least direct gap is forbidden or nearly so: its Kane energy 2|p|²/m is under 0.01 eV. The first transition at that point whose mean Kane energy is 1 eV or more lies 1.73 eV higher.", "Direct absorption that is under 1 per μm, but can still matter in a thick piece, begins at the least direct gap of 3.79 eV.", "Some polarisation reaches 1 per μm at 4.45 eV, and each has done so by 4.93 eV. But they don't all reach it at once until 5.33 eV. By axis, it is first reached at 4.93 eV across c and 4.45 eV along c.", "Up to 11 eV, the mean ε₂, smoothed by 0.1 eV, has peaks of 4.4 at 6.0 eV, 3.9 at 8.2 eV, 4.4 at 9.0 eV and 4.0 at 9.8 eV."]}, "run_times": {"this_property": ["HSE06 single point with band energies, 2 runs (24 atoms, 20 k-points, bands at 4 k-points, spin-polarised): 6.8 to 11 min each on 16 vCPUs (Intel Xeon).", "PBEsol+U single point, 2 runs (24 atoms, 9 k-points, spin-polarised): 29 to 32 s each on 4 vCPUs (Intel Xeon).", "PBEsol+U search for the lowest filling of the orbitals (24 atoms, 9 k-points, spin-polarised, light settings): 23 s on 4 vCPUs (Intel Xeon).", "r²SCAN+U single point with independent-particle optics, 2 runs (24 atoms, 100 k-points, spin-polarised): 81 s (1 k-point for the optics, 95 empty bands) and 14 min (144 empty bands, k·p interpolation between the k-points) on 16 vCPUs.", "Together these used 8.9 vCPU-hours."]}}